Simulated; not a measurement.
{"formula": "BaYS2F", "space_group": "P4/mmm", "property": "relaxed structure and formation energy", "method": {"name": "r²SCAN+rVV10", "program": "dft", "known_error": "On compounds with a large volume per atom in our tests, it missed measured formation enthalpies by 0.06 eV per atom and volumes by 1.7% on average. Its competing phases and elements may have used any of our builds. Put on one zero, their energies agreed within 0.13 meV per atom in nine of ten, but about one magnetic run in fifty ended in another state."}, "notes": ["A learned potential took the relaxation's first steps, and DFT finished it. No distortion of lower symmetry was looked for, except any that an order of spins or orbitals brings, so the crystal may be unstable against one.", "The hull is built from a list of measured and predicted phases of these elements, in the same method. Most of those were relaxed by a learned potential and then loosely by DFT, which in a few left the potential's cell as it was.", "In our tests the cohesive energies of 22 transition metals missed by 0.4 eV per atom on average, and a compound carries its elements' errors in proportion.", "Our list of phases has no other structure of this formula, so none was compared.", "The gap in r²SCAN+rVV10 is typically 20 to 30% too narrow, by our tests."], "structure": {"cell": {"a": 5.328, "c": 4.324}, "sites": [["Ba", "1a", 0, 0, 0], ["Y", "1d", 0.5, 0.5, 0.5], ["S", "2e", 0, 0.5, 0.5], ["F", "1c", 0.5, 0.5, 0]], "relaxed_in": "r²SCAN+rVV10", "before_relaxation": {"source": "a calculated one from the Alexandria database", "space_group": "P4/mmm", "cell": {"a": 5.369, "c": 4.393}, "sites": [["Ba", "1a", 0, 0, 0], ["Y", "1d", 0.5, 0.5, 0.5], ["S", "2e", 0, 0.5, 0.5], ["F", "1c", 0.5, 0.5, 0]]}}, "values": {"formation_energy_eV_per_atom": -2.996, "energy_above_hull_meV_per_atom": 48, "cohesive_energy_eV_per_atom": 5.72, "band_gap_eV": 2.3, "gap_is_direct": false, "least_direct_gap_eV": 2.61, "density_g_per_cm3": 4.18, "volume_Å3_per_atom": 24.55, "magnetic_order": "none", "dimensions_of_bonding": 3, "is_polar": false, "nearest_neighbours_Å": {"Y–F": 2.16, "Y–S": 2.66, "Ba–S": 3.43}, "neighbours": {"Ba": "8 S at 3.43 Å [BaS₈ cube]", "Y": "2 F at 2.16 Å (180° apart) and 4 S at 2.66 Å [YF₂S₄ octahedron]", "S": "2 Y at 2.66 Å (180° apart) and 4 Ba at 3.43 Å", "F": "2 Y at 2.16 Å (180° apart)"}, "shortest_distances_of_other_pairs_Å": {"Ba–F": 3.77}, "lowest_mixture_of_other_formulas": [{"formula": "BaY2S4", "space_group": "Pnma", "share_of_atoms": 0.577, "formation_energy_eV_per_atom": -2.511, "structure_is_from": "the Materials Project"}, {"formula": "Ba4Y3F17", "space_group": "P1", "share_of_atoms": 0.282, "formation_energy_eV_per_atom": -4.43, "structure_is_from": "the Materials Project"}, {"formula": "BaS", "space_group": "Fm-3m", "share_of_atoms": 0.141, "formation_energy_eV_per_atom": -2.448, "structure_is_from": "the Materials Project"}], "energy_above_that_mixture_meV_per_atom": 48}, "notes_on_the_results": {"notes": ["Through its 8 S, Ba shares faces with 2 Ba, edges with 4 Ba and 8 Y, and corners with 8 Ba. Through its 4 S and 2 F, Y shares edges with 8 Ba, and corners with 6 Y (Y–F/S–Y 180°).", "The formation energy is relative to bcc Ba, hcp Y (ferromagnetic in r²SCAN+rVV10, unlike the real metal; the moments lower that metal by about 40 meV per Y atom), orthorhombic S₈ and F₂ molecules.", "No moments survive from a start with parallel spins.", "The band gap is indirect, from A to Γ. The least direct gap lies at Γ."]}, "run_times": {"relaxation_and_ground_state": ["The learned potential PET-MAD, first guess at the structure, which DFT may not use (5 atoms): 13 s on 4 vCPUs (AMD EPYC).", "r²SCAN+rVV10 single point, 2 runs (5 atoms): 7 s (72 k-points, spin-polarised) and 8 s (300 k-points) on 4 vCPUs (AMD EPYC).", "r²SCAN+rVV10 relaxation (5 atoms, 72 k-points, 5 steps): 9 s on 4 vCPUs (AMD EPYC).", "r²SCAN+rVV10 single point with band energies, 2 runs (5 atoms, 72 k-points): 8 s (bands at 59 k-points) and 8 s (bands at 6 k-points) on 4 vCPUs (AMD EPYC).", "Together these used 3.5 vCPU-minutes."]}}